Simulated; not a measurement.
{"formula": "AgTaO3", "space_group": "R3c", "property": "orbital make-up of the electronic states", "method": {"name": "r²SCAN, with Löwdin's projections of the states", "program": "our DFT code", "known_error": "In our tests on 61 crystals, our DFT code and VASP agreed within 0.05 eV on a centre and 1 point on a share nine times in ten, but another choice of orbitals often changes a share by 10 to 60% of itself, and typically moves a centre by 0.1 eV, or by 0.3 for an early metal's d and 0.7 for a metal's p."}, "notes": ["Our DFT code projects the states on free atoms' orbitals, made orthogonal by Löwdin's method, and our own script averages over energy, so counts and shares are approximate.", "A shell's centre is the mean energy of the middle 80% of its filled states, over all its element's atoms, and its marks are the means around their 10% and 90% points. Its count includes its share of the bonds, so a formally empty shell has one too.", "What a shell has below the lowest energy that is counted, as in the 2s bands of N, O and F, is left out, so its count can be short.", "Energies are from the valence-band top, and states are counted down to −12 eV. A shell may have gaps between its marks, so its centre is a mean and needn't be a level. Weight in a distant band can pull a mark far out, and the centre too.", "The shares of the highest filled and the lowest empty state are means over any states that are degenerate with them. Those within 0.3 eV can differ, since a flatter band nearby can outweigh that state.", "The rest of the states lies in shells that aren't named, such as most elements' outer s, or in no orbital, as between the atoms. Most metals' empty p shells aren't projected on, so their neighbours' counts and shares take in part of that weight.", "These states are calculated without spin–orbit coupling, which would split Ta 5d.", "The remaining notes are on the crystal's structure and ground state.", "The crystal's structure is within 0.1 Å of space group R-3c.", "r²SCAN puts Cu's and Ag's filled d levels too high, so such a compound's gap is typically 0.8 to 1.5 eV too narrow, and can close."], "structure": {"cell": {"a": 5.522, "c": 13.766}, "sites": [["Ag", "6a", 0, 0, 0], ["Ta", "6a", 0, 0, 0.2511], ["O", "18b", -0.0006, 0.4417, 0.4982]], "relaxed_in": "r²SCAN", "starting_structure": "a measured one from the Crystallography Open Database"}, "values": {"filled_shells": {"Ag 4d": {"electrons_per_atom": 9.9, "centre_eV": -1.24, "lower_mark_eV": -3.1, "upper_mark_eV": -0.3}, "Ta 5d": {"electrons_per_atom": 2.3, "centre_eV": -4.59, "lower_mark_eV": -6.0, "upper_mark_eV": -1.9}, "O 2p": {"electrons_per_atom": 5.0, "centre_eV": -3.14, "lower_mark_eV": -5.6, "upper_mark_eV": -0.5}}, "shares_within_0.3_eV_of_the_valence_band_top_percent": {"Ag 4d": 52, "O 2p": 46, "Ta 5d": 1, "the rest": 1}, "shares_within_0.3_eV_of_the_conduction_band_bottom_percent": {"Ta 5d": 94, "O 2p": 3, "Ag 4d": 1, "the rest": 1}, "shares_of_the_highest_filled_state_percent": {"Ag 4d": 55, "O 2p": 44, "the rest": 1}, "shares_of_the_lowest_empty_state_percent": {"Ta 5d": 99, "O 2p": 1}}, "ground_state": {"method": "r²SCAN", "program": "our DFT code", "energy_above_hull_meV_per_atom": 0, "magnetic_order": "none"}, "run_times": {"this_property": ["Our DFT code, r²SCAN single point with density of states (10 atoms, 6×6×6 k-mesh, 12×12×12 k-mesh for the density of states): 25 s on 16 vCPUs (Intel Xeon)."]}}